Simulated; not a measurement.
{"formula": "YRh3Cu2", "space_group": "P6/mmm", "property": "magnetic ground state among collinear orders", "method": {"name": "r²SCAN", "program": "dft", "known_error": "On metals with no moment on V to Ni or in an f shell in our tests, it told rightly whether a magnet has a net moment or is an antiferromagnet in 4 of 7, gave moments to 7 of 18 that have no magnetic order, and made weak magnets' moments several times too large. Its competing phases and elements may have used any of our builds. Put on one zero, their energies agreed within 0.13 meV per atom in nine of ten, but about one magnetic run in fifty ended in another state."}, "notes": ["The moments are spins alone, and a site's is that within a sphere whose radius is about 0.4 of its atom's shortest bond."], "caution": "Some of these results are doubtful; see the notes after them.", "values": {"magnetic_order": "antiferromagnetic", "kind_of_order_is_decided_in_this_method": false, "net_moment_μB_per_formula_unit": 0.0, "list_of_orders": [{"order": "the ground state's order (spins opposed in all of the Rh–Rh pairs at 4.07 Å)", "energy_meV_per_magnetic_atom": 0.0}, {"order": "parallel spins (0.4 μB on Rh)", "energy_meV_per_magnetic_atom": 0}, {"order": "no moments", "energy_meV_per_magnetic_atom": 4.3}]}, "structure": {"cell": {"a": 5.215, "c": 4.032}, "sites": [["Y", "1a", 0, 0, 0], ["Rh", "3g", 0.5, 0, 0.5], ["Cu", "2c", "1/3", "2/3", 0]], "relaxed_in": "r²SCAN", "starting_structure": "a calculated one from the Alexandria database"}, "ground_state": {"method": "r²SCAN", "program": "dft", "energy_above_hull_meV_per_atom": 81}, "notes_on_the_results": {"notes": ["By their coarse meshes of k-points, the list's energies can be several meV off.", "The magnetic order is undecided, since the lowest states are too close to rank with confidence. One of them has a net moment of 1.0 μB per formula unit, and the values are for another. Spins are parallel out to 2.61 Å, and opposed in all of the Rh–Rh pairs at 4.03 Å and in none at 4.52 Å. The spins form alternating (001) layers, 4.0 Å apart. DFT often gives a metal weak moments that the real one lacks, so this one's may not be real.", "This is the lowest state found from seven collinear starts. The list's distances and energies, per Rh, are from rougher runs with fewer k-points, on the structure relaxed from parallel spins. With the two compared states relaxed and with the full k-points, this state lies 0.3 meV per Rh below parallel spins."]}}